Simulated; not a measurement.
{"formula": "FeNiRh4In2", "space_group": "P4/mmm", "property": "magnetic ground state among collinear orders", "method": {"name": "r²SCAN", "program": "dft", "known_error": "On metals of V to Ni other than oxides and halides in our tests, it told rightly whether a magnet has a net moment or is an antiferromagnet in 82 of 96, made strong magnets' net moments 14% too large on average, and gave moments to 13 of 22 that have no magnetic order. Its competing phases and elements may have used any of our builds. Put on one zero, their energies agreed within 0.13 meV per atom in nine of ten, but about one magnetic run in fifty ended in another state."}, "notes": ["The moments are spins alone, and a site's is that within a sphere whose radius is about 0.4 of its atom's shortest bond.", "Moments that are too large can reverse the polarisation's sign, as they do in iron.", "r²SCAN puts the magnetic metals Cr, Fe and Co too low in energy beside many of their compounds, so one that has been made can seem unstable, most of all where that element is among its competing phases.", "In our tests r²SCAN made most magnetic metals' net moments too large, a few by over half. A weak moment can be several times too large, and even a large one may not be real."], "caution": "Some of these results are doubtful; see the notes after them.", "values": {"magnetic_order": "ferromagnetic", "kind_of_order_is_decided_in_this_method": true, "net_moment_μB_per_formula_unit": 6.33, "magnetisation_T": 0.62, "site_moments_μB": {"Fe": 3.49, "Ni": 1.15, "Rh": 0.51}, "spin_polarisation_at_fermi_level_percent": -37, "list_of_orders": [{"order": "parallel spins", "energy_meV_per_magnetic_atom": 0}, {"order": "spins opposed in none of the Fe–Fe pairs at 4.37 Å and 1/6 at 6.18 Å", "energy_meV_per_magnetic_atom": 47}, {"order": "spins opposed in none of the Fe–Fe pairs at 4.37 Å and 1/3 at 6.18 Å", "energy_meV_per_magnetic_atom": 78}, {"order": "spins opposed in all of the Fe–Fe pairs at 4.37 Å and none at 6.18 Å", "energy_meV_per_magnetic_atom": 109}]}, "structure": {"cell": {"a": 4.37, "c": 6.178}, "sites": [["Fe", "1a", 0, 0, 0], ["Ni", "1d", 0.5, 0.5, 0.5], ["Rh", "4i", 0, 0.5, 0.2486], ["In", "1b", 0, 0, 0.5], ["In", "1c", 0.5, 0.5, 0]], "relaxed_in": "r²SCAN", "starting_structure": "a calculated one from the Open Quantum Materials Database"}, "ground_state": {"method": "r²SCAN", "program": "dft", "energy_above_hull_meV_per_atom": 27}, "notes_on_the_results": {"notes": ["By their coarse meshes of k-points, the list's energies can be several meV off.", "The polarisation is averaged over about 0.1 eV, and is negative since it favours the minority spin.", "This is the lowest state found from nine collinear starts. The list's distances and energies, per Fe or Ni atom, are from rougher runs with fewer k-points, on the structure relaxed from parallel spins. With the two compared states relaxed and with the full k-points, the best other state of short period (spins opposed in none of the pairs at 4.37 Å and 1/3 at 6.18 Å) lies 82 meV per Fe or Ni atom higher. An order that turns over less often, as with two layers up and two down, or unevenly, as with one spin in four, lies closer to parallel spins, at +48 meV per Fe or Ni atom with the full k-points, but isn't counted as the best other state. The list leaves out further states, from +115 up.", "In its magnetic order, a distortion shifts atoms by up to 0.01 Å, which is averaged out in the structure that is given.", "The search for the ground state has two passes, and its times and messages cover both. That descent is used where it ends clearly lower. The competing phases had no such descent, so a magnetic one may have a lower state too, which would raise the crystal against it. Other runs, those with parallel spins too, may have ended in higher fillings of the orbitals with no warning, so the differences between the magnetic orders can be off either way.", "The filling of the orbitals can lower the symmetry, and so split sites and k-points that would be equivalent. The space group, polarity and names of k-points here are those of the structure with any slight distortion averaged out. To within 0.01 Å, the relaxed atoms themselves have the space group P2/m."]}}